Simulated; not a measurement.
{"formula": "Na2AgAs", "space_group": "Cmcm", "property": "refractive index and optical absorption", "method": {"name": "r²SCAN by independent particles, moved to HSE06's gap, without excitons, local fields, phonons or spin–orbit coupling", "program": "dft", "known_error": "In our tests on 54 crystals with direct gaps over 1.2 eV, it missed the refractive index measured below the gap by 3% on average, while Abbe numbers were about a quarter too high, and absorption near the edge was often only half the measured."}, "notes": ["The onsets share the error of HSE06's gap. In our tests on 80 compounds of Cu or Ag, HSE06 missed the measured gap by 0.35 eV on average, and was usually too narrow.", "Coordinates of k are in the reciprocal axes of the conventional cell.", "The remaining notes are on the crystal's structure and ground state.", "A measured crystal that otherwise matches it is reported with a distortion to a lower symmetry, which the calculated one lacks."], "values": {"refractive_index_at_long_wavelengths": 3.1, "electronic_permittivity": 9.63, "refractive_index_at_589_nm": 3.48, "refractive_index_at_589_nm_by_polarisation": {"along a": 3.22, "along b": 4.4, "along c": 3.2}, "birefringence_at_long_wavelengths": 0.77, "birefringence_at_589_nm": 1.191, "abbe_number": null, "onset_of_direct_absorption_at_1_per_μm_eV": 1.55, "onset_above_band_gap_eV": 0.3, "onset_of_direct_absorption_at_10_per_μm_eV": 1.7, "direct_absorption_at_589_nm_per_μm": 25, "efficiency_of_an_ideal_solar_cell_0.5_μm_thick_by_direct_absorption_percent": 27.4}, "structure": {"cell": {"a": 8.776, "b": 7.395, "c": 5.595}, "sites": [["Na", "8g", 0.1765, 0.355, 0.25], ["Ag", "4a", 0, 0, 0], ["As", "4c", 0, 0.7135, 0.25]], "relaxed_in": "r²SCAN", "starting_structure": "a measured one from the Crystallography Open Database"}, "ground_state": {"method": "r²SCAN", "program": "dft", "energy_above_hull_meV_per_atom": 0, "magnetic_order": "none"}, "notes_on_the_results": {"notes": ["Every transition is moved up by 0.21 eV, which makes the least direct gap 1.25 eV, as in HSE06. That is also its band gap.", "The transition across r²SCAN's least direct gap, at the zone-boundary point k = (1, 0, 0), is weak: its Kane energy 2|p|²/m is 0.89 eV, as a mean over polarisations (2.7 along a, 0.00 along b and 0.00 along c). The first transition at that point whose mean Kane energy is 1 eV or more lies 0.45 eV higher.", "Direct absorption that is under 1 per μm, but can still matter in a thick piece, begins at the least direct gap of 1.25 eV.", "Some polarisation reaches 1 per μm at 1.28 eV, and at 1.92 eV all of them do, a spread of 0.64 eV. By axis, it is first reached at 1.28 eV along a, 1.92 eV along b and 1.57 eV along c.", "Up to 8 eV, the mean ε₂, smoothed, has peaks of 9.3 at 2.0 eV and 14 at 3.1 eV.", "Light of 589 nm lies above the direct gap, so the index there is the real part of a complex one, which we haven't tested and which can change fast with the wavelength. The mean index doesn't rise from 656 nm to 486, where it is 4.06 and 3.67, so it has no Abbe number.", "Sunlight (AM1.5G) offers 37.8 mA/cm² above the band gap of 1.25 eV, of which a film 500 nm thick on a mirror, with no reflection at its front, absorbs 31.5. With only the radiative loss of a perfect absorber with that gap, a film's efficiency would be 27.4%.", "The remaining notes are on the crystal's structure and ground state.", "The crystal's relaxation began in space group C222_1 with 8 atoms in the primitive cell, and ended within 0.03 Å of the higher symmetry of space group Cmcm.", "At its size, the gap in r²SCAN is typically 20 to 40% too narrow, by our tests, and can be under half the real one."]}, "run_times": {"this_property": ["HSE06 single point with band energies (8 atoms, 105 k-points, bands at 8 k-points): 27 s on 16 vCPUs (AMD EPYC).", "r²SCAN single point with independent-particle optics, 2 runs (8 atoms, 96 k-points): 11 s (1 k-point for the optics, 13 empty bands) and 2.6 min (35 empty bands) on 4 vCPUs (AMD EPYC).", "Together these used 18 vCPU-minutes."]}}